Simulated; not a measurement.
{"formula": "Cs2CrRhS4", "space_group": "C2/c", "property": "orbital make-up of the electronic states", "method": {"name": "r²SCAN+rVV10, with Löwdin's projections of the states", "program": "our DFT code", "known_error": "In our tests on 61 crystals, our DFT code and VASP agreed within 0.05 eV on a centre and 1 point on a share nine times in ten, but another choice of orbitals often changes a share by 10 to 60% of itself, and typically moves a centre by 0.1 eV, or by 0.3 for an early metal's d and 0.7 for a metal's p."}, "notes": ["Our DFT code projects the states on free atoms' orbitals, made orthogonal by Löwdin's method, and our own script averages over energy, so counts and shares are approximate.", "A shell's centre is the mean energy of the middle 80% of its filled states, over all its element's atoms, and its marks are the means around their 10% and 90% points. Its count includes its share of the bonds, so a formally empty shell has one too.", "Energies are from the valence-band top, and states are counted down to −12 eV, or −17 for Cs 5p, Cr 3d and S 3p. A shell may have gaps between its marks, so its centre is a mean and needn't be a level. Weight in a distant band can pull a mark far out, and the centre too.", "The shares of the highest filled and the lowest empty state are means over any states that are degenerate with them. Those within 0.3 eV can differ, since a flatter band nearby can outweigh that state.", "The rest of the states lies in shells that aren't named, such as most elements' outer s, or in no orbital, as between the atoms. Most metals' empty p shells aren't projected on, so their neighbours' counts and shares take in part of that weight.", "The empty d shell of Cs isn't projected on, so the other atoms' shares take in part of that weight.", "These states are calculated without spin–orbit coupling, which would split Cs 5p.", "The remaining notes are on the crystal's structure and ground state.", "r²SCAN+rVV10 can choose the wrong magnetic order, or give one to a crystal that really has none."], "caution": "The crystal's structure or ground state is in some doubt; see the notes after the results.", "structure": {"cell": {"a": 13.443, "b": 5.427, "c": 13.664, "beta": 117.81}, "sites": [["Cs", "8f", 0.1614, 0.2315, 0.0791], ["Cr", "4e", 0, 0.4953, 0.25], ["Rh", "4e", 0, 0.9995, 0.25], ["S", "8f", 0.0813, 0.2737, 0.6802], ["S", "8f", 0.1227, 0.2733, 0.3776]], "relaxed_in": "r²SCAN+rVV10", "starting_structure": "a calculated one from the Alexandria database"}, "values": {"filled_shells": {"Cs 5p": {"electrons_per_atom": 6.0, "centre_eV": -8.83, "lower_mark_eV": -9.2, "upper_mark_eV": -8.3}, "Cr 3d": {"electrons_per_atom": 5.1, "centre_eV": -3.03, "lower_mark_eV": -6.5, "upper_mark_eV": -0.7}, "Rh 4d": {"electrons_per_atom": 8.0, "centre_eV": -2.94, "lower_mark_eV": -5.1, "upper_mark_eV": -0.4}, "S 3p": {"electrons_per_atom": 4.6, "centre_eV": -3.62, "lower_mark_eV": -5.1, "upper_mark_eV": -1.1}}, "shares_within_0.3_eV_of_the_valence_band_top_percent": {"S 3p": 42, "Rh 4d": 34, "Cr 3d": 19, "the rest": 5}, "shares_within_0.3_eV_of_the_conduction_band_bottom_percent": {"S 3p": 39, "Cr 3d": 32, "Rh 4d": 23, "the rest": 6}, "shares_of_the_highest_filled_state_percent": {"S 3p": 53, "Rh 4d": 28, "Cr 3d": 14, "the rest": 4}, "shares_of_the_lowest_empty_state_percent": {"Cr 3d": 37, "S 3p": 35, "Rh 4d": 20, "the rest": 8}}, "ground_state": {"method": "r²SCAN+rVV10", "program": "our DFT code", "energy_above_hull_meV_per_atom": 105, "magnetic_order": "antiferromagnetic"}, "notes_on_the_results": {"notes": ["The highest energy at which Cs 5p holds most of the states is −8.52 eV, and the next band begins 2.55 eV above that.", "The remaining notes are on the crystal's structure and ground state.", "The crystal's relaxation began in space group Fddd with 16 atoms in the primitive cell, and didn't keep that symmetry.", "Calculated moments can open a gap as narrow as this crystal's in one that is really a metal, as r²SCAN's do in TaSe₂, though a real gap may also be wider."]}, "run_times": {"this_property": ["Our DFT code, r²SCAN+rVV10 single point with density of states (32 atoms, 45 k-points, 240-point k-mesh for the density of states, spin-polarised): 9.6 min on 16 vCPUs (Intel Xeon)."]}}